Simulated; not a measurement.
{"material": "amorphous As₅Te₄₉Se₄₆", "nominal_atomic_percent": {"As": 5.0, "Se": 46.0, "Te": 49.0}, "how_its_cells_were_made": "A learned potential (a NEP) cooled 6 melts of about 99 atoms (starting temperature 1200 K) at 0.7 K/ps, under 0.3 GPa, and another, PET-MAD, annealed them. VASP, in r²SCAN+rVV10 without spin, then relaxed each glass's atoms and volume at 0 K. The melts were cooled under a load, which was chosen to bring six trial glasses near their measured densities. So fast a quench leaves more disorder than a real glass has, and the composition may really crystallise or unmix.", "cell": "Number 1 of 6. One cell's values scatter about the glass's.", "atoms_in_the_cell": {"As": 4, "Se": 45, "Te": 48}, "structure": {"method": "A learned potential's quench, last relaxed in r²SCAN+rVV10 by our DFT code.", "cubic_cell_side_angstrom": 14.765, "positions_angstrom": {"As": [[5.29, 2.8, 6.61], [7.06, 11.44, 13.32], [5.11, 3.17, 2.26], [8.49, 11.17, 7.5]], "Se": [[5.75, 1.15, 11.29], [6.24, 6.74, 13.7], [3.56, 4.52, 11.96], [9.36, 3.64, 5.73], [0.33, 14.49, 2.86], [0.97, 4.77, 3.01], [0.89, 12.29, 8.22], [7.01, 10.68, 9.31], [2.15, 2.71, 0.93], [13.84, 9.63, 10.13], [7.02, 12.36, 6.03], [1.7, 12.87, 14.26], [9.13, 7.77, 10.63], [4.09, 9.5, 9.79], [0.11, 5.73, 4.98], [3.99, 6.95, 6.35], [2.21, 14.56, 10.87], [6.31, 10.13, 0.41], [3.7, 3.8, 5.16], [12.06, 12.38, 3.89], [3.11, 6.13, 10.28], [6.44, 13.37, 2.84], [0.58, 7.49, 7.93], [9.48, 8.66, 1.35], [12.55, 8.05, 11.3], [4.8, 11.89, 12.45], [10.52, 3.95, 10.11], [14.72, 9.47, 13.95], [11.7, 0.85, 1.48], [13.39, 6.32, 8.63], [8.94, 1.56, 6.84], [2.18, 8.56, 2.32], [11.81, 6.23, 3.65], [14.2, 4.53, 9.9], [10.94, 10.61, 4.84], [11.02, 12.99, 13.03], [4.11, 0.84, 7.48], [13.22, 2.59, 5.62], [3.14, 12.43, 7.47], [8.52, 13.5, 10.79], [5.02, 4.14, 8.6], [13.07, 1.66, 12.28], [5.22, 5.6, 2.41], [5.89, 2.69, 14.71], [6.73, 13.8, 13.93]], "Te": [[13.04, 4.35, 14.73], [6.72, 8.34, 5.95], [11.92, 7.87, 1.6], [4.11, 6.32, 0.28], [6.66, 10.51, 4.25], [9.96, 6.99, 7.39], [0.65, 6.71, 1.35], [12.14, 9.49, 13.45], [11.55, 1.56, 10.18], [11.98, 11.98, 1.27], [14.55, 1.49, 1.01], [8.89, 4.4, 1.46], [10.6, 0.62, 13.98], [12.1, 11.38, 9.32], [1.91, 5.41, 6.83], [10.15, 14.68, 5.26], [9.45, 13.53, 8.4], [3.78, 11.15, 0.06], [3.26, 12.58, 4.87], [9.43, 3.87, 12.42], [2.42, 8.4, 11.37], [0.42, 14.64, 9.08], [3.84, 0.53, 4.47], [4.15, 13.43, 1.81], [0.9, 11.3, 12.45], [1.17, 1.3, 4.67], [9.33, 11.46, 1.29], [0.21, 10.75, 5.28], [8.29, 14.44, 1.06], [0.77, 2.5, 11.91], [6.82, 6.89, 10.18], [12.77, 13.45, 11.03], [12.87, 9.11, 5.9], [10.79, 5.91, 13.76], [9.1, 8.42, 13.25], [7.68, 5.31, 8.01], [11.63, 4.39, 6.79], [3.64, 1.75, 13.81], [6.15, 13.05, 10.0], [3.32, 9.25, 7.31], [9.0, 7.17, 4.81], [12.65, 0.21, 6.33], [14.72, 5.21, 12.37], [0.49, 10.43, 2.58], [6.24, 4.57, 12.22], [3.86, 1.93, 9.87], [11.41, 3.82, 2.48], [7.44, 2.82, 3.38]]}}, "density": {"method": "The volume that VASP's r²SCAN+rVV10 gave after the learned potential's quench.", "known_error": "It was about 4% under the measured density in 32 chalcogenide glasses and films.", "g_per_cm3": 5.15}, "thermal_conductivity": {"method": "Calculated by the harmonic theory of Allen and Feldman, in r²SCAN+rVV10 without spin, by our plane-wave PAW DFT code. That relaxed the cell's atoms again at its volume, to 0.003 eV/Å, and found its force constants by perturbation theory, at 300 eV and Γ. They were interpolated to 4×4×4 wavevectors, with the long-ranged forces of the Born charges. A mode's diffusivity sums its couplings to the others by the heat flux, and we gave that sum's delta function a Gaussian's standard deviation of 0.3 meV, which is four spacings of the lower half of the modes. The modes have Bose–Einstein statistics, and the structure is frozen at every temperature. Anharmonicity, the long free paths of sound waves, any electrons' heat and a film's interfaces are left out.", "known_error": "It usually reads low, and it failed its check on changes. For about 35 chalcogenide glasses and films at room temperature, it gave a median of about 0.75 of the measured value, and 0.6 to 1.15 for eight in ten. Most bulk selenides read about 0.7, as did Ge₂Sb₂Te₅, the best-measured film, while one laboratory's films and two Te-rich glasses mostly read high. It followed the changes among bulk Ge–Ga–Se glasses, but among like tellurides it did worse than assuming none. Other temperatures are unchecked, and many such glasses soften or crystallise below 600 K.", "cautions": ["Some of these results are doubtful; see the notes after them."], "at_300_k_w_per_m_k": 0.143, "along_x_y_and_z_at_300_k_w_per_m_k": [0.156, 0.134, 0.137], "by_temperature_w_per_m_k": {"100 K": 0.134, "150 K": 0.139, "200 K": 0.141, "250 K": 0.142, "300 K": 0.143, "400 K": 0.143, "500 K": 0.143, "600 K": 0.143}, "notes_on_the_results": {"cautions": ["In this cell, some interpolated modes away from Γ are imaginary, and are left out."]}}, "dielectric_response": {"method": "Perturbation theory in r²SCAN+rVV10 by our DFT code, on one shifted k-point, with the ions' part from the harmonic modes at Γ. One soft mode can dominate that part in a cell.", "known_error": "These weren't checked against measurements, and defect levels in a quenched cell's gap can inflate them. In 99 chalcogenide cells the electronic constant was a median 6% above that of a method in VASP, and the static one 9%. In this cell, the program warned that the k-points may be too few for this response.", "electronic_dielectric_constant": 15.3, "static_dielectric_constant": 32.3, "mean_born_charges_e": {"As": 1.98, "Se": -1.04, "Te": 0.81}}, "run_times": ["r²SCAN+rVV10 relaxation, perturbation theory with a field and Allen–Feldman sums in our DFT code (97 atoms): 1,422 s on 16 vCPUs (AMD EPYC)."]}